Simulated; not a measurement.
{"formula": "Cr2CoIr5", "space_group": "Amm2", "property": "magnetic moments under pressure", "method": {"name": "r²SCAN, from cells of slightly less and more volume with the shape and atoms relaxed, at 0 K", "program": "dft", "known_error": "In our tests of r²SCAN on three strongly magnetic metals, the net moment's fall with pressure was within 12% of the measured one in two of them, but three times too small in YFe₂, and in 29 crystals whose d ln m/d ln V was 1 or more, another meta-GGA found no magnetic order in half, and typically differed by a factor of two in the rest."}, "notes": ["The values leave out spin–orbit coupling.", "The remaining notes are on the crystal's structure and ground state.", "r²SCAN puts the magnetic metals Cr, Fe and Co too low in energy beside many of their compounds, so one that has been made can seem unstable, most of all where that element is among its competing phases.", "r²SCAN can give a metal moments that are too large, or that the real one lacks, and can choose the wrong order."], "values": {"log_moment_slope_with_log_volume": 3.25, "hydrostatic_bulk_modulus_GPa": 246}, "structure": {"cell": {"a": 4.281, "b": 5.412, "c": 9.265}, "sites": [["Cr", "2a", 0, 0, 0], ["Cr", "2b", 0.5, 0, 0.3311], ["Co", "2a", 0, 0, 0.4985], ["Ir", "2b", 0.5, 0, 0.8321], ["Ir", "4d", 0, 0.2487, 0.2513], ["Ir", "4e", 0.5, 0.2467, 0.5783]], "relaxed_in": "r²SCAN", "starting_structure": "a calculated one from the Open Quantum Materials Database"}, "ground_state": {"method": "r²SCAN", "program": "dft", "energy_above_hull_meV_per_atom": 56, "magnetic_order": "ferrimagnetic"}, "notes_on_the_results": {"notes": ["With 2% less and more volume (steps of 0.02 in ln V), and the shape and atoms relaxed, in the same magnetic order, the pressure changes by +5.31 and −4.55 GPa, which is a bulk modulus of 246 GPa. Each 1% of volume changes a by 0.35%, b by 0.35% and c by 0.31%.", "The integral of the spin density's size, which is 1.12 μB per atom, changes by −6.46% when squeezed and by +6.54% when stretched, so d ln m/d ln V is 3.25. The net moment changes by −0.075 and +0.169 μB per formula unit."]}, "run_times": {"this_property": ["r²SCAN relaxation in a fixed cell, 8 runs (8 atoms, 864 k-points, spin-polarised): from 40 s to 68 s (both of those: 3 steps) on 16 vCPUs (AMD EPYC), summing to 7.5 min."]}}